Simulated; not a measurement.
{"formula": "Co1.5Fe0.5B", "space_group": "I4/mcm", "property": "random alloy", "of": {"alloy": "(Co1-xFex)2B", "x": 0.25}, "method": {"name": "r²SCAN on a special quasirandom cell of 48 atoms, at 0 K and without the entropy of mixing", "program": "The DFT code, and icet 4.0 for the arrangement", "known_error": "We have no test on such alloys, and in our tests on six alloys of two metals, the mixing energy missed the measured or fitted one by 17 meV per atom on average, and by 48 in Cu–Au."}, "notes": ["In our tests on metals, r²SCAN made strong magnets' moments 14% too large on average, and gave moments to many that have no magnetic order, which can also shift a mixing energy.", "Our list of phases has no other structure of this formula, so none was compared.", "r²SCAN puts the magnetic metals Cr, Fe and Co too low in energy beside many of their compounds, so one that has been made can seem unstable, most of all where that element is among its competing phases. In our tests, the formation energies of CoSb, Co₂P, Zr₂Co, HfCo₂, FeGe, FeSi and Cr₃Si lay about 0.1 to 0.2 eV per atom above measured ones, but those of Pt's alloys with Cr or Fe (CrPt₃, FePt, FePt₃ and Fe₃Pt) lay about as far below."], "structure": {"cell": {"a": 4.996, "c": 4.2}, "sites": [[{"Co": 0.75, "Fe": 0.25}, "8h", 0.1667, 0.6667, 0], ["B", "4a", 0, 0, 0.25]], "relaxed_in": "r²SCAN", "starting_structure": "one between the relaxed Co2B and Fe2B, both begun in the structure of Co2B, which is a measured one from the Crystallography Open Database"}, "values": {"mixing_energy_meV_per_atom": -6.7, "interaction_parameter_eV_per_shared_site": -0.054, "formation_energy_eV_per_atom": -0.204, "net_spin_moment_μB_per_atom": 1.08, "mean_sizes_of_spin_moments_in_atomic_spheres_μB": {"Co": 1.43, "Fe": 2.57, "B": 0.09}, "density_g_per_cm3": 8.05, "volume_Å3_per_atom": 8.74, "volume_above_vegards_law_percent": 0.0}, "ground_state": {"method": "r²SCAN", "program": "dft", "energy_above_hull_meV_per_atom": 60}, "notes_on_the_results": {"notes": ["Among measured and predicted phases the hull is of CoB (Pnma) and FeCo (Pm-3m), and lies 67 meV per atom below the end members in this structure, from which the mixing energy is taken.", "The mixing energy takes the end members on the cell's own k-points, and would be −6.7 meV per atom with them on their usual meshes. In our tests on small cells of metals, the k-points left errors of up to 4 meV per atom in the mixing energy.", "The cell's spins were started in the ferromagnetic order that was found for Co2B, but any on Fe as they lie in Fe2B. No other start was tried, so a lower state may exist, and a real alloy's spins may be disordered. The mixing energy is taken from each end member's own lowest state, which for Fe2B is ferromagnetic.", "The structure is the supercell's average, in Co2B's symmetry, and the atoms lie up to 0.13 Å from its sites. A learned potential took the relaxation's first steps, and DFT finished it.", "The formation energy is relative to ferromagnetic fcc Co (lower in r²SCAN than its usual form), ferromagnetic bcc Fe and α-rhombohedral B."]}, "run_times": {"this_property": ["r²SCAN single point, 24 runs: from 3 s (6 atoms, 768 k-points, light settings) to 6.8 min (6 atoms, 864 k-points, spin-polarised, light settings) on 4 vCPUs, summing to 16 min.", "r²SCAN single point, 5 runs (spin-polarised): from 7 s (24 atoms, 216 k-points, light settings) to 70 min (48 atoms, 6×6×6 k-mesh) on 16 vCPUs, summing to 70 min.", "r²SCAN relaxation (6 atoms, 9×9×9 k-mesh, spin-polarised, 5 steps): 97 s on 4 vCPUs (Intel Xeon).", "r²SCAN relaxation, 7 runs (spin-polarised): from 25 s (6 atoms, 9×9×9 k-mesh, 8 steps) to 42 min (48 atoms, 5×5×5 k-mesh, 4 steps) on 16 vCPUs (AMD EPYC), summing to 48 min.", "r²SCAN single point with band energies, 2 runs (6 atoms, 12×12×12 k-mesh, bands at 349 k-points, spin-polarised): 9 s each on 16 vCPUs (AMD EPYC).", "The learned potential PET-OMat, first guess at the structure, which DFT may not use (6 atoms): 5 s on 4 vCPUs (AMD EPYC).", "The learned potential PET-OMat, relaxations of the shaken end members, with the choice of their supercell (48 atoms): 14 s on 4 vCPUs (AMD EPYC).", "icet and the learned potential PET-OMat, search for a special quasirandom structure, and its relaxation to start DFT from (48 atoms): 15 s on 4 vCPUs (AMD EPYC).", "r²SCAN relaxation, unconverged (48 atoms, 5×5×5 k-mesh, spin-polarised, 6 steps): 77 min on 16 vCPUs (AMD EPYC).", "Together these used 53 vCPU-hours.", "Its runs, timed or not, include those on its pure end members."]}}